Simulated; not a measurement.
{"formula": "BiCoO(PO4)", "space_group": "P2_1/c", "property": "phonon spectrum", "method": {"name": "harmonic phonons by finite displacements in r²SCAN+U", "program": "The DFT code for the forces and phonopy 4.13 for the interpolation, with our own scripts for the force constants and sums", "known_error": "In our tests of r²SCAN on magnetic insulators, mostly with a U, the highest optical frequency at Γ, without any longitudinal shift, was typically 1% from the measured one and at worst 35% (17 crystals), and the entropy, which lacks the spins' part, up to 22% too low (4)."}, "notes": ["The force constants are from frozen waves at 8 distinct wavevectors, on a superlattice that is at least 10 Å across.", "The LO–TO splitting is from Born charges and ε∞ found by perturbation theory with PBEsol+U, on the crystal as relaxed in PBEsol+U, with a U of 3.32 eV on Co, so the longitudinal modes and the highest frequency are less sure than the rest.", "The sums over the modes are given whether or not the crystal survives to each temperature, and leave out anharmonicity, thermal expansion and the spins' part.", "An instability between the calculated wavevectors could be missed, as could a weak one to a uniform strain.", "The Debye temperature is that of a Debye spectrum with the same mean frequency, and can lie far from the usual one, which rests on the sound waves.", "The dispersion's lines are in the reciprocal axes of the conventional cell, and run from Γ up to the wave that doubles the primitive cell. A point with * is interpolated, which is least sure for the lowest branches, and can make a real mode imaginary. At ζ = 0 the longitudinal modes have their shift for that direction. Only the lowest and the highest modes are listed, and … stands for the rest.", "Wavevectors q are in the reciprocal axes of the conventional cell.", "The vibrations are calculated without spin–orbit coupling, which can shift them with such heavy atoms.", "The remaining notes are on the crystal's structure and ground state.", "In our tests on oxides, the gap in r²SCAN with a U missed measured ones by 0.5 eV on average, and was about as often too wide as too narrow.", "With spin–orbit coupling a gap in r²SCAN+U is usually too narrow, so it needn't be nearer the real one than the gap without.", "r²SCAN+U can choose the wrong magnetic order, or give one to a crystal that really has none."], "caution": "The crystal's structure or ground state is in some doubt; see the notes after the results.", "values": {"has_imaginary_modes": false, "highest_frequency_cm-1": 1112, "optical_frequencies_at_gamma_cm-1": [47, 60, 73, 76, 83, 86, 91, 98, 100, 119, 121, 123, 125, 128, 129, 134, 141, 143, 148, 154, 165, 171, 172, 181, 186, 190, 194, 198, 200, 201, 204, 210, 217, 219, 221, 222, 224, 233, 252, 253, 268, 277, 283, 292, 293, 337, 338, 346, 353, 381, 393, 395, 407, 433, 434, 438, 445, 454, 460, 465, 470, 514, 519, 531, 533, 542, 547, 558, 559, 561, 565, 582, 583, 598, 601, 603, 607, 950, 955, 957, 957, 983, 985, 989, 991, 996, 1000, 1020, 1022, 1022, 1034, 1046, 1106], "frequencies_at_zone_boundary_cm-1": {"q = (0, 1/2, 0)": [32, 32, 40, 40, 71, 71, 76, 76, 85, 85, 97, 97, 119, 119, 124, 124, 131, 131, 137, 137, 150, 150, 157, 157, 169, 169, 178, 178, 191, 191, 201, 201, 207, 207, 213, 213, 226, 226, 237, 237, 252, 252, 265, 265, 285, 285, 297, 297, 336, 336, 355, 355, 385, 385, 403, 403, 433, 433, 447, 447, 457, 457, 468, 468, 521, 521, 532, 532, 547, 547, 561, 561, 563, 563, 593, 593, 601, 601, 607, 607, 952, 952, 958, 958, 984, 984, 993, 993, 995, 995, 1023, 1023, 1037, 1037, 1110, 1110], "q = (0, 1/2, 1/2)": [54, 54, 62, 62, 67, 67, 77, 77, 93, 93, 116, 116, 119, 119, 127, 127, 135, 135, 141, 141, 145, 145, 159, 159, 165, 165, 180, 180, 180, 180, 193, 193, 210, 210, 213, 213, 222, 222, 229, 229, 238, 238, 241, 241, 283, 283, 308, 308, 333, 333, 357, 357, 397, 397, 402, 402, 429, 429, 440, 440, 453, 453, 470, 470, 525, 525, 537, 537, 552, 552, 558, 558, 576, 576, 584, 584, 600, 600, 603, 603, 954, 954, 956, 956, 991, 991, 991, 991, 996, 996, 1004, 1004, 1039, 1039, 1112, 1112], "q = (1/2, 0, 0)": [54, 63, 65, 65, 67, 75, 81, 86, 92, 100, 110, 112, 118, 119, 132, 140, 142, 142, 146, 149, 153, 154, 154, 157, 163, 171, 173, 174, 187, 188, 190, 204, 207, 209, 211, 218, 221, 223, 226, 236, 238, 252, 254, 264, 275, 286, 290, 293, 358, 358, 360, 363, 377, 391, 391, 399, 427, 434, 445, 449, 482, 483, 498, 514, 521, 530, 536, 537, 539, 540, 541, 542, 556, 558, 567, 581, 591, 594, 606, 612, 951, 953, 954, 955, 984, 990, 994, 1000, 1001, 1004, 1016, 1021, 1041, 1050, 1056, 1058], "q = (1/2, 1/2, 0)": [57, 57, 65, 65, 70, 70, 78, 78, 91, 91, 112, 112, 124, 124, 128, 128, 144, 144, 144, 144, 152, 152, 160, 160, 172, 172, 179, 179, 188, 188, 200, 200, 209, 209, 218, 218, 220, 220, 232, 232, 242, 242, 257, 257, 280, 280, 294, 294, 357, 357, 362, 362, 382, 382, 396, 396, 427, 427, 451, 451, 483, 483, 508, 508, 521, 521, 537, 537, 539, 539, 543, 543, 554, 554, 580, 580, 589, 589, 610, 610, 952, 952, 955, 955, 986, 986, 999, 999, 1002, 1002, 1019, 1019, 1038, 1038, 1063, 1063], "q = (0, 0, 1/2)": [58, 58, 62, 62, 66, 66, 79, 79, 92, 92, 112, 112, 123, 123, 133, 133, 136, 136, 141, 141, 147, 147, 154, 154, 163, 163, 174, 174, 180, 180, 191, 191, 201, 201, 213, 213, 216, 216, 236, 236, 240, 240, 248, 248, 284, 284, 307, 307, 332, 332, 358, 358, 396, 396, 402, 402, 429, 429, 445, 445, 453, 453, 470, 470, 525, 525, 535, 535, 552, 552, 560, 560, 573, 573, 588, 588, 597, 597, 604, 604, 954, 954, 956, 956, 988, 988, 990, 990, 996, 996, 1013, 1013, 1036, 1036, 1110, 1110], "q = (1/2, 0, 1/2)": [60, 60, 68, 68, 71, 71, 79, 79, 89, 89, 106, 106, 127, 127, 133, 133, 134, 134, 145, 145, 149, 149, 174, 174, 177, 177, 184, 184, 186, 186, 193, 193, 215, 215, 216, 216, 224, 224, 228, 228, 233, 233, 254, 254, 282, 282, 290, 290, 345, 345, 361, 361, 395, 395, 404, 404, 428, 428, 449, 449, 486, 486, 501, 501, 523, 523, 535, 535, 537, 537, 550, 550, 558, 558, 573, 573, 598, 598, 604, 604, 952, 952, 955, 955, 989, 989, 997, 997, 1000, 1000, 1024, 1024, 1043, 1043, 1063, 1063], "q = (1/2, 1/2, 1/2)": [62, 62, 66, 66, 76, 76, 78, 78, 89, 89, 110, 110, 126, 126, 134, 134, 139, 139, 148, 148, 153, 153, 156, 156, 178, 178, 181, 181, 184, 184, 192, 192, 213, 213, 213, 213, 225, 225, 228, 228, 242, 242, 260, 260, 282, 282, 289, 289, 346, 346, 359, 359, 401, 401, 403, 403, 424, 424, 448, 448, 486, 486, 502, 502, 523, 523, 533, 533, 542, 542, 544, 544, 562, 562, 571, 571, 600, 600, 603, 603, 953, 953, 954, 954, 989, 989, 992, 992, 1012, 1012, 1013, 1013, 1048, 1048, 1061, 1061]}, "dispersion_cm-1": {"(ζ, 0, 0)": {"ζ = 0": [0, 0, 0, 47, 60, 73, 76, 83, 86, 91, 98, 100, 119, 122, 123, 125, 128, "…", 1020, 1022, 1022, 1046, 1051, 1106], "ζ = 1/4*": [37, 41, 56, 65, 67, 73, 76, 82, 89, 92, 96, 107, 121, 125, 128, "…", 1025, 1027, 1037, 1052, 1089], "ζ = 1/2": [54, 63, 65, 65, 67, 75, 81, 85, 92, 100, 110, 112, 118, 119, 132, "…", 1021, 1041, 1050, 1056, 1058]}, "(0, ζ, 0)": {"ζ = 0": [0, 0, 0, 48, 61, 73, 76, 83, 86, 91, 99, 100, 119, 121, 124, 125, 128, "…", 1021, 1034, 1043, 1106, 1106], "ζ = 1/4*": [16, 21, 38, 43, 55, 75, 76, 82, 86, 91, 96, 99, 119, 120, 123, "…", 1023, 1034, 1041, 1108, 1108], "ζ = 1/2": [32, 32, 40, 40, 71, 71, 76, 76, 85, 85, 97, 97, 119, 119, 124, 124, 131, 131, 137, 137, 150, 150, 157, 157, 169, 169, 178, 178, 191, 191, "…", 993, 993, 995, 995, 1023, 1023, 1037, 1037, 1110, 1110]}, "(0, 0, ζ)": {"ζ = 0": [0, 0, 0, 47, 60, 73, 76, 83, 86, 91, 98, 101, 119, 123, 125, 128, 128, "…", 1022, 1029, 1046, 1105, 1106], "ζ = 1/4*": [34, 35, 55, 56, 65, 72, 78, 81, 86, 91, 102, 104, 119, 126, 128, "…", 1021, 1034, 1041, 1107, 1108], "ζ = 1/2": [58, 58, 62, 62, 66, 66, 79, 79, 92, 92, 112, 112, 123, 123, 133, 133, 136, 136, 141, 141, 147, 147, 154, 154, 163, 163, 174, 174, 180, 180, "…", 990, 990, 996, 996, 1013, 1013, 1036, 1036, 1110, 1110]}}, "density_of_states": {"bin_width_cm-1": 100, "percent_of_modes": [11, 22, 17, 7, 9, 15, 2, 0, 0, 9, 7, 0]}, "mean_frequency_cm-1": 413, "mean_frequency_by_element_cm-1": {"Bi": 107, "Co": 201, "P": 630, "O": 474}, "debye_temperature_of_the_mean_frequency_K": 793, "widest_gap_cm-1": 338, "branch_groups": [{"branches": 48, "range_cm-1": [0, 308], "kinetic_energy_percent": {"O": 44, "Bi": 25, "Co": 24}}, {"branches": 8, "range_cm-1": [330, 407], "kinetic_energy_percent": {"O": 93}}, {"branches": 24, "range_cm-1": [423, 612], "kinetic_energy_percent": {"O": 85, "P": 13}}, {"branches": 4, "range_cm-1": [950, 958], "kinetic_energy_percent": {"O": 98}}, {"branches": 12, "range_cm-1": [982, 1112], "kinetic_energy_percent": {"O": 59, "P": 41}}], "zero_point_energy_meV_per_atom": 76.9, "vibrational_free_energy_meV_per_atom": {"50 K": 77, "100 K": 75, "200 K": 64, "298 K": 47, "600 K": -40, "1000 K": -209}, "vibrational_entropy_J_per_K_mol_atoms": {"50 K": 1.8, "100 K": 5.8, "200 K": 13.7, "298 K": 20.2, "600 K": 34.4, "1000 K": 46.2}, "isochoric_heat_capacity_J_per_K_mol_atoms": {"50 K": 3.6, "100 K": 8.4, "200 K": 14.4, "298 K": 17.8, "600 K": 22.3, "1000 K": 23.9}, "isochoric_specific_heat_at_298_K_J_per_g_K": 0.377, "mean_on_site_force_constant_N_per_m": {"Bi": 212, "Co": 165, "P": 961, "O": 290}, "rms_displacement_along_one_axis_at_298_K_Å": {"Bi": 0.079, "Co": 0.08, "P": 0.071, "O": 0.097}, "rms_displacement_along_one_axis_at_0_K_Å": {"Bi": 0.031, "Co": 0.042, "P": 0.04, "O": 0.059}, "rms_displacement_by_axis_at_298_K_Å": {"Bi": {"a": 0.082, "b": 0.075, "c": 0.082}, "Co": {"a": 0.076, "b": 0.083, "c": 0.083}, "P": {"a": 0.078, "b": 0.066, "c": 0.072}, "O": {"a": 0.1, "b": 0.093, "c": 0.099}}}, "structure": {"cell": {"a": 5.235, "b": 11.307, "c": 7.555, "beta": 113.29}, "sites": [["Bi", "4e", 0.075, 0.0992, 0.1902], ["Co", "4e", 0.4417, 0.0838, 0.817], ["P", "4e", 0.1892, 0.6513, 0.9765], ["O", "4e", 0.1287, 0.1723, 0.6114], ["O", "4e", 0.2388, 0.0222, 0.9843], ["O", "4e", 0.2706, 0.5821, 0.1666], ["O", "4e", 0.283, 0.5811, 0.8375], ["O", "4e", 0.3184, 0.7238, 0.5105]], "relaxed_in": "r²SCAN+U (U = 2.3 eV on Co)", "starting_structure": "a measured one from the Crystallography Open Database"}, "ground_state": {"method": "r²SCAN+U", "program": "dft", "energy_above_hull_meV_per_atom": 0, "magnetic_order": "antiferromagnetic"}, "notes_on_the_results": {"notes": ["The optical frequencies at Γ are without the shift of the longitudinal modes, which takes none above the highest.", "The zone's boundary is listed only where a wave doubles the cell. The softest mode there has 59% of its kinetic energy on Bi, 19% on O and 15% on Co, and moves the atoms mostly along a.", "The forces are those of its calculated antiferromagnetic order at 0 K.", "The remaining notes are on the crystal's structure and ground state.", "The ground state's band edges weren't searched for again with spin–orbit coupling, so its gap with that may be too wide."]}, "run_times": {"this_property": ["r²SCAN+U single point, 218 runs (spin-polarised): from 86 s (64 atoms, 24 k-points) to 11 min (128 atoms, 12 k-points) on 16 vCPUs, summing to 16 h.", "PBEsol+U single point, 3 runs (64 atoms, spin-polarised): from 23 s (12 k-points) to 75 s (48 k-points) on 16 vCPUs (AMD EPYC), summing to 2.1 min.", "PBEsol+U search for the lowest filling of the orbitals (64 atoms, 4 k-points, spin-polarised, light settings): 3.5 min on 16 vCPUs (AMD EPYC).", "PBEsol+U relaxation (64 atoms, 12 k-points, spin-polarised, 6 steps): 56 s on 16 vCPUs (AMD EPYC).", "PBEsol+U single point with band energies, 3 runs (64 atoms, 48 k-points, spin-polarised): from 72 s (bands at 28 k-points) to 2.2 min (bands at 62 k-points) on 16 vCPUs (AMD EPYC), summing to 5.0 min.", "PBEsol+U DFPT permittivity and Born charges with their ground state (64 atoms, 12 k-points, 48-point k-mesh for the field's response in a reduced basis, spin-polarised): 17 min on 32 vCPUs (AMD EPYC).", "phonopy, phonon spectrum and thermal properties from given force constants (32 atoms): 9 s on 4 vCPUs (AMD EPYC).", "phonopy, phonon density of states from given force constants (32 atoms): 4 s on 4 vCPUs (AMD EPYC).", "phonopy, phonon dispersion from given force constants (32 atoms): 2 s on 4 vCPUs (AMD EPYC).", "Together these used 269 vCPU-hours."]}}